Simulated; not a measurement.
{"material": "amorphous P₁₄Se₈₆", "nominal_atomic_percent": {"P": 14.0, "Se": 86.0}, "how_its_cells_were_made": "A learned potential (a NEP) cooled 6 melts of about 100 atoms (starting temperature 1200 K) at 0.7 K/ps, under 0.3 GPa, and another, PET-MAD, annealed them. VASP, in r²SCAN+rVV10 without spin, then relaxed each glass's atoms and volume at 0 K. The melts were cooled under a load, which was chosen to bring six trial glasses near their measured densities. So fast a quench leaves more disorder than a real glass has, and the composition may really crystallise or unmix.", "cell": "Number 4 of 6. One cell's values scatter about the glass's.", "atoms_in_the_cell": {"P": 14, "Se": 86}, "structure": {"method": "A learned potential's quench, last relaxed in r²SCAN+rVV10 by our DFT code.", "cubic_cell_side_angstrom": 14.312, "positions_angstrom": {"P": [[0.38, 12.37, 9.44], [10.18, 4.39, 7.17], [10.79, 6.53, 13.53], [10.41, 4.64, 9.53], [12.56, 9.06, 11.75], [14.27, 3.0, 14.21], [12.5, 3.72, 12.93], [11.29, 3.51, 1.51], [7.49, 0.8, 2.17], [9.66, 11.63, 1.39], [8.22, 8.87, 12.55], [2.32, 3.27, 4.3], [8.2, 8.91, 6.41], [2.31, 2.97, 8.87]], "Se": [[13.72, 7.6, 2.83], [0.59, 4.0, 7.77], [7.72, 3.05, 1.83], [10.76, 2.54, 13.85], [12.79, 11.81, 13.65], [1.67, 8.93, 11.87], [10.61, 13.68, 1.63], [9.73, 2.26, 6.56], [10.76, 8.34, 10.56], [12.89, 7.49, 13.43], [5.37, 2.29, 8.84], [4.76, 6.92, 5.56], [8.6, 7.94, 4.36], [2.91, 8.33, 8.46], [2.68, 12.33, 3.82], [6.94, 10.36, 13.74], [7.21, 2.56, 5.57], [4.88, 14.27, 14.01], [2.47, 9.05, 1.34], [12.3, 1.92, 6.54], [12.86, 12.93, 1.38], [6.03, 12.55, 10.65], [10.21, 2.9, 3.26], [6.1, 9.89, 6.43], [13.47, 8.37, 7.01], [3.23, 13.5, 5.75], [11.56, 7.49, 6.3], [6.03, 6.98, 0.06], [4.19, 7.36, 12.96], [1.14, 9.03, 3.34], [4.52, 3.03, 5.03], [10.71, 2.43, 10.23], [10.9, 5.76, 1.43], [9.57, 10.32, 11.44], [0.65, 2.72, 5.76], [7.39, 0.51, 4.5], [5.19, 0.65, 1.94], [8.27, 12.29, 13.98], [13.69, 13.3, 4.54], [9.74, 10.26, 6.99], [5.34, 3.66, 10.77], [4.45, 9.33, 2.55], [13.09, 11.04, 5.34], [4.01, 6.42, 9.47], [1.66, 3.79, 10.89], [12.59, 11.35, 9.19], [3.53, 2.8, 12.0], [7.51, 1.26, 9.15], [5.39, 7.63, 10.88], [12.92, 2.51, 10.99], [14.25, 8.47, 10.28], [11.38, 10.11, 4.06], [1.14, 11.21, 7.61], [13.4, 2.84, 2.03], [10.69, 13.66, 11.26], [7.55, 11.52, 9.21], [12.21, 9.22, 2.02], [2.24, 12.65, 12.19], [8.14, 7.22, 8.02], [3.02, 10.7, 11.14], [12.8, 13.72, 12.24], [3.4, 11.85, 7.42], [5.82, 3.3, 0.28], [6.73, 12.06, 7.02], [11.24, 13.22, 8.94], [9.54, 8.27, 0.04], [2.83, 4.79, 1.13], [1.17, 1.34, 13.75], [8.29, 11.67, 3.22], [7.22, 0.22, 11.2], [8.22, 5.37, 6.54], [0.91, 5.08, 14.12], [7.5, 9.47, 2.96], [11.92, 0.44, 4.7], [1.88, 1.66, 2.97], [12.16, 5.83, 9.78], [12.01, 5.03, 6.05], [6.95, 5.02, 13.47], [8.48, 5.18, 10.24], [3.35, 12.43, 14.28], [4.64, 4.79, 6.63], [14.12, 0.14, 8.63], [2.15, 5.35, 3.3], [2.64, 7.66, 6.23], [2.15, 0.73, 8.75], [4.68, 11.69, 2.76]]}}, "density": {"method": "The volume that VASP's r²SCAN+rVV10 gave after the learned potential's quench.", "known_error": "It was about 4% under the measured density in 32 chalcogenide glasses and films.", "g_per_cm3": 4.09}, "thermal_conductivity": {"method": "Calculated by the harmonic theory of Allen and Feldman, in r²SCAN+rVV10 without spin, by our plane-wave PAW DFT code. That relaxed the cell's atoms again at its volume, to 0.003 eV/Å, and found its force constants by perturbation theory, at 300 eV and Γ. They were interpolated to 4×4×4 wavevectors. The long-ranged forces of the Born charges are left out in this cell, where the filled and empty levels at that k-point, which may be a defect's, lie within 0.5 eV, and the levels there are smeared by 0.05 eV. A mode's diffusivity sums its couplings to the others by the heat flux, and we gave that sum's delta function a Gaussian's standard deviation of 0.37 meV, which is four spacings of the lower half of the modes. The modes have Bose–Einstein statistics, and the structure is frozen at every temperature. Anharmonicity, the long free paths of sound waves, any electrons' heat and a film's interfaces are left out.", "known_error": "It usually reads low, and it failed its check on changes. For about 35 chalcogenide glasses and films at room temperature, it gave a median of about 0.75 of the measured value, and 0.6 to 1.15 for eight in ten. Most bulk selenides read about 0.7, as did Ge₂Sb₂Te₅, the best-measured film, while one laboratory's films and two Te-rich glasses mostly read high. It followed the changes among bulk Ge–Ga–Se glasses, but among like tellurides it did worse than assuming none. Other temperatures are unchecked, and many such glasses soften or crystallise below 600 K.", "at_300_k_w_per_m_k": 0.154, "along_x_y_and_z_at_300_k_w_per_m_k": [0.172, 0.141, 0.15], "by_temperature_w_per_m_k": {"100 K": 0.143, "150 K": 0.15, "200 K": 0.152, "250 K": 0.154, "300 K": 0.154, "400 K": 0.155, "500 K": 0.156, "600 K": 0.156}}, "run_times": ["r²SCAN+rVV10 relaxation, perturbation theory and Allen–Feldman sums in our DFT code (100 atoms): 1,057 s on 16 vCPUs (AMD EPYC)."]}